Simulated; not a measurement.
{"formula": "BiScO3", "space_group": "C2/c", "property": "point defect", "of": {"defect": "Bi on Sc's site", "site": ["Sc", "4c", 0.25, 0.25, 0]}, "method": {"name": "HSE06 supercell at one k-point, with the atoms held where r²SCAN left them after a search in PBEsol, and corrected for its size", "program": "VASP 6.6.1, with our DFT code for the band gap and the permittivities, and pydefect 0.10.1 for the correction", "known_error": "This sort of defect wasn't checked systematically, but donors' levels deeper than 0.1 eV were 0.3 eV from measured ones on average, and anion vacancies' 0.5 eV."}, "notes": ["Only the nearest neighbours are listed, so longer bonds may be left out.", "In such a compound of Bi, HSE06's gap may be too wide as well as too narrow, and the levels' depths err with it.", "The remaining notes are on the crystal's structure and ground state.", "With spin–orbit coupling a gap in r²SCAN is usually too narrow, so it needn't be nearer the real one than the gap without."], "caution": "Some of these results are doubtful; see the notes after them.", "structure": {"cell": {"a": 9.889, "b": 5.834, "c": 10.063, "beta": 108.47}, "sites": [["Bi", "8f", 0.1354, 0.1826, 0.6337], ["Sc", "4c", 0.25, 0.25, 0], ["Sc", "4e", 0, 0.2479, 0.25], ["O", "8f", 0.0809, 0.182, 0.082], ["O", "8f", 0.1474, 0.0317, 0.8344], ["O", "8f", 0.1602, 0.4642, 0.3673]], "relaxed_in": "r²SCAN", "starting_structure": "a calculated one from the Materials Project"}, "values": {"host_band_gap_eV": 3.89, "stable_charges": [2, 0], "further_charges_may_be_stable": true, "transition_levels": [{"charges": "+2/0", "above_valence_band_eV": 1.79, "below_conduction_band_eV": 2.1}]}, "ground_state": {"method": "r²SCAN", "program": "our DFT code", "energy_above_hull_meV_per_atom": 25, "magnetic_order": "none"}, "notes_on_the_results": {"notes": ["Charges from +2 to 0 were calculated, in a supercell of 60 atoms whose images lie 9.9 Å apart. There, at one mean-value k-point, away from Γ, VASP relaxed ten defect structures with PBEsol, and then, with r²SCAN, the best at each charge that the defect held. A relaxation stops, often at its first step in the second functional, once it is predicted to gain under 4 meV more in the first or 8 meV in the second, and that gain is counted. One that runs out of steps may have up to 50 meV left. The size correction (after Kumagai and Oba) uses a static permittivity of 22 to 55 by axis. Of two sites it is on the one that is lowest at a charge of +2, by 0.13 eV in PBEsol. Its other charges were started only there, and on another site its levels may differ.", "VASP then ran HSE06 on three of the defect's structures and on the perfect cell, with the atoms held. Those are the states that were stable in r²SCAN or might become so, and the hybrid hasn't tested any other charge. The valence-band top is the perfect cell's highest level, moved by r²SCAN's step from its k-point to the true top, and the gap of 3.9 eV is HSE06's by our DFT code. These values leave out spin–orbit coupling, which narrows the ground state's gap by 0.28 eV.", "As the Fermi level rises through the gap, the defect's charge goes from +2 to 0. (+2/0) lies 1.79 eV above the valence-band top and 2.10 eV below the conduction-band bottom. It takes more than one electron at once (negative U), and there the charge +1 lies 0.29 eV higher. No negative state was found to be stable in the gap.", "Counting from the valence-band top, the study from r²SCAN's energies, in the same gap, has (+2/0) at 1.80 eV.", "At a charge of +2, it has 6 O at 2.07 to 2.14 Å, where Sc had 6 O at 2.09 to 2.15 Å. At a charge of 0, it has 6 O at 2.23 to 2.35 Å, where Sc had 6 O at 2.09 to 2.15 Å.", "No run was made at a negative charge, since the search stops where PBEsol shows no level of the defect's own for more electrons, so such a state isn't ruled out.", "The remaining notes are on the crystal's structure and ground state.", "The crystal's relaxation began in space group Cc with 20 atoms in the primitive cell, and ended within 0.03 Å of the higher symmetry of space group C2/c.", "Without spin–orbit coupling, a wide gap in r²SCAN of an oxide of Bi is typically within about 10% of the measured edge of absorption."]}, "run_times": {"this_property": ["Our DFT code, r²SCAN single point (20 atoms, 32 k-points): 11 s on 4 vCPUs (AMD EPYC).", "Our DFT code, r²SCAN single point (20 atoms, 192 k-points): 18 s on 16 vCPUs (AMD EPYC).", "Our DFT code, HSE06 single point with band energies (20 atoms, 24 k-points, bands at 1 k-point): 76 s on 16 vCPUs (AMD EPYC).", "Our DFT code, r²SCAN single point with band energies (20 atoms, 64 k-points, bands at 4 k-points): 17 s on 4 vCPUs (AMD EPYC).", "Our DFT code, r²SCAN DFPT Γ-point phonons, permittivity and Born charges with their ground state (20 atoms, 32 k-points, further k-points of its own for the field's response): 2.5 min on 4 vCPUs (AMD EPYC 9R45).", "Our DFT code, r²SCAN DFPT Γ-point phonons with their ground state (20 atoms, 147 k-points): 7 s on one H100 GPU.", "pydefect, finite-size charge corrections, 9 runs: 2 to 3 s each on 4 vCPUs, summing to 25 s.", "Its runs, timed or not, include those on the perfect crystal, and the semilocal search for the defect's structures."]}}